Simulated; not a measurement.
{"formula": "YZrIn2", "space_group": "P4/mmm", "property": "orbital make-up of the electronic states", "method": {"name": "r²SCAN, with Löwdin's projections of the states", "program": "our DFT code", "known_error": "In our tests on 61 crystals, our DFT code and VASP agreed within 0.05 eV on a centre and 1 point on a share nine times in ten, but another choice of orbitals often changes a share by 10 to 60% of itself, and typically moves a centre by 0.1 eV, or by 0.3 for an early metal's d and 0.7 for a metal's p."}, "notes": ["Our DFT code projects the states on free atoms' orbitals, made orthogonal by Löwdin's method, and our own script averages over energy, so counts and shares are approximate.", "A shell's centre is the mean energy of the middle 80% of its filled states, over all its element's atoms, and its marks are the means around their 10% and 90% points. Its count includes its share of the bonds, so a formally empty shell has one too.", "Energies are from the Fermi level, and states are counted down to −17 eV. A shell may have gaps between its marks, so its centre is a mean and needn't be a level. Weight in a distant band can pull a mark far out, and the centre too.", "Densities of states are of both spins, and are converged to about 5%, except beside narrow peaks and in dips. Those at the Fermi level are averaged over about 0.1 eV, so beside a steep edge they take in its tail.", "The rest of the states lies in shells that aren't named, such as most elements' outer s, or in no orbital, as between the atoms. Most metals' empty p shells aren't projected on, so their neighbours' counts and shares take in part of that weight.", "The d shell of Y is wide enough to take in part of the neighbours' states, so its weight in the filled states and at the Fermi level can be too high.", "These states are calculated without spin–orbit coupling, which would split In 5p.", "The remaining notes are on the crystal's structure and ground state.", "r²SCAN can give a metal moments that are too large, or that the real one lacks, and can choose the wrong order."], "caution": "The crystal's structure or ground state is in some doubt; see the notes after the results.", "structure": {"cell": {"a": 3.271, "c": 8.926}, "sites": [["Y", "1a", 0, 0, 0], ["Zr", "1b", 0, 0, 0.5], ["In", "2h", 0.5, 0.5, 0.2614]], "relaxed_in": "r²SCAN", "starting_structure": "a calculated one from the Alexandria database"}, "values": {"filled_shells": {"Y 4d": {"electrons_per_atom": 2.2, "centre_eV": -1.78, "lower_mark_eV": -5.4, "upper_mark_eV": -0.2}, "Zr 4d": {"electrons_per_atom": 3.1, "centre_eV": -1.52, "lower_mark_eV": -4.7, "upper_mark_eV": -0.3}, "In 5s": {"electrons_per_atom": 1.1, "centre_eV": -5.93, "lower_mark_eV": -7.8, "upper_mark_eV": -3.0}, "In 5p": {"electrons_per_atom": 2.2, "centre_eV": -2.46, "lower_mark_eV": -6.1, "upper_mark_eV": -0.8}}, "states_at_the_fermi_level_per_eV_per_atom": 0.65, "mean_states_per_eV_per_atom_in_ranges_from_the_fermi_level": {"−1.5 to 0 eV": 0.73, "−0.3 to 0 eV": 0.7, "0 to 0.3 eV": 0.59, "0 to 1.5 eV": 0.6}, "shares_at_the_fermi_level_percent": {"Zr 4d": 44, "Y 4d": 29, "In 5p": 19, "In 5s": 3, "the rest": 4}, "states_at_the_fermi_level_per_eV_per_atom_of_its_element": {"Y 4d": 0.76, "Zr 4d": 1.15, "In 5s": 0.039, "In 5p": 0.24}}, "ground_state": {"method": "r²SCAN", "program": "our DFT code", "energy_above_hull_meV_per_atom": 38, "magnetic_order": "antiferromagnetic", "kind_of_order_is_decided_in_this_method": false}, "notes_on_the_results": {"notes": ["Within 1.5 eV of the Fermi level the density of states, per eV and atom and averaged over about 0.1 eV, is highest (0.97) at −1.30 eV. It stays above half of that from −2.68 to +0.33 eV, which reaches beyond those 1.5 eV. Within 1.5 eV of the Fermi level it is lowest (0.41) at +0.50 eV.", "The remaining notes are on the crystal's structure and ground state.", "The magnetic order is undecided, since the lowest states are too close to rank with confidence."]}, "run_times": {"this_property": ["Our DFT code, r²SCAN single point with density of states (8 atoms, 363 k-points, 1,600-point k-mesh for the density of states, spin-polarised): 26 s on 16 vCPUs (AMD EPYC)."]}}